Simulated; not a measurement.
{"material": "amorphous SiO₂/largely crystalline HfO₂ with an oxide layer of 75% Ca and 25% Na", "family": "dipole layers between amorphous silica and largely crystalline hafnia", "design": {"dopant": "Ca", "codopant": "Na", "share": 25}, "added_cations_1e14_per_cm2": {"Ca": 5.44, "Na": 1.81}, "method": "Learned potentials made this structure. NEP89 quenched the two films, and PET-MAD relaxed them, and then, with every mass set to 25 u, melted the middle of the stack at 5000 K, held it at 3200 K for 4.5 ps, cooled it to 1400 K in 9 ps and then to 100 K, and relaxed it. r²SCAN at 500 eV (PAW, Γ point, dipole correction) then relaxed it for up to 12 steps, towards 0.12 eV/Å. Atoms tagged 0 stayed where the potentials put them, and those tagged 2 moved as one body. The undoped stacks' and crystalline oxides' values were calculated beforehand in the DFT code, with the same PAW files. A threshold shift is the vacuum step of a blank, which is the same stack with a layer of HfO₂, less this stack's.", "check_against_measurements": "This method missed its check: for six elements, differences between mean shifts were 0.32 V off, where 0.25 was allowed and predicting no change gives 0.44. That supports a large change's direction, and not its size. The other quantities are unchecked. No measured shift was compared for Ca. No measured shift was compared for Na.", "limits": "There is no silicon channel, gate metal or fixed charge, and the layer was put at the interface by hand. The potentials have no explicit long-range electrostatics. PET-MAD's energies favour large dipoles more than r²SCAN's do, so it probably exaggerates differences between layers. The slab's free faces can set its gap. The melt's height is fixed by an assumed volume for each oxide, which the added thickness mostly repeats.", "note": "This is one small glass. Its step scatters from glass to glass by 0.6 to 1.2 V, depending on the layer, so only the mean of many is a prediction. A state's shares are as the DFT code divides it among the atoms, and another division would give other shares.", "zero_of_the_shifts": "The blank only adds HfO₂ to HfO₂, which should shift nothing, yet its vacuum step lies 0.26 ± 0.05 V from that of the stack with no layer, for an unknown cause. So the zero of these shifts is unsure by about that much, and those from the blank were mostly more negative than the measured ones.", "threshold_shift_of_all_cells_V": {"mean": -1.138, "standard_error": 0.086, "cells": 128, "mean_from_the_stack_with_no_layer": -0.874}, "r2SCAN": {"vacuum_step_hafnia_less_silica_eV": -0.763, "slab_gap_eV": 3.985, "highest_filled_state_shares": {"Si": 0.0, "O": 0.95, "Hf": 0.04, "Ca": 0.01, "Na": 0.0}, "lowest_empty_state_shares": {"Si": 0.02, "O": 0.46, "Hf": 0.4, "Ca": 0.11, "Na": 0.01}, "threshold_shift_V": -0.863, "largest_force_left_eV_per_angstrom": 0.093, "dopants": {"Ca": {"effective_coordination_number": 4.75, "oxygen_bond_angstrom": 2.345, "share_of_its_oxygens_on_Si": 0.46, "share_of_its_oxygens_on_Hf": 0.67}, "Na": {"effective_coordination_number": 3.94, "oxygen_bond_angstrom": 2.471, "share_of_its_oxygens_on_Si": 0.5, "share_of_its_oxygens_on_Hf": 0.5}}, "Si_O_Si_bridges": 44, "oxygens_on_one_Si": 9, "O_O_bonds": 0}, "structure_from_the_learned_potentials": {"cell_angstrom": [10.5, 10.5, 28.0], "elements": "Si Si O O Si O O Si O Si Si Si O O O O Si Si O O O O Si O O O O O Si O Si O O O O O Si O Si O Si O O O O O O O O O Si O Si Si Si Si O Si O O O O O Si Si O O O O O O Si O O O O O O Hf O O O O O Hf O O Hf O Hf O O Hf O O O Hf Hf O Hf Hf O O Hf O O O O Hf Hf O Hf Hf Hf O O O O Hf O O O O O O O Hf O Hf Hf O O Hf O O O O Hf Hf Hf O Hf O O O O O Ca O Na Ca O Ca O Ca Ca Ca O Na", "tags": "100111101110010111010010101001011010100111000111111010001110000100111010112212212112222221111121121222211212222121211112221111112122212121211122111111111111111", "positions_angstrom": [[8.124, 6.281, 13.811], [10.06, 7.42, 6.165], [2.42, 7.739, 7.304], [3.574, 8.23, 9.688], [3.753, 3.276, 13.357], [0.647, 3.524, 9.292], [6.345, 4.516, 10.578], [6.4, 3.985, 6.712], [5.57, 9.604, 10.137], [2.883, 0.585, 11.818], [8.271, 0.703, 12.078], [7.18, 6.887, 5.859], [9.618, 8.591, 7.217], [3.606, 9.601, 11.868], [2.889, 2.609, 8.228], [0.764, 9.518, 9.816], [10.349, 4.226, 10.488], [7.584, 4.666, 9.483], [6.654, 5.325, 5.769], [10.379, 5.903, 10.489], [2.307, 5.9, 5.508], [6.117, 7.909, 5.128], [4.84, 5.161, 10.946], [0.992, 3.598, 6.702], [3.981, 4.364, 9.867], [8.722, 7.001, 5.299], [9.16, 8.266, 10.734], [6.251, 1.048, 8.275], [8.091, 9.01, 7.582], [4.745, 6.737, 11.059], [3.432, 8.661, 8.154], [2.39, 0.992, 10.324], [0.359, 3.951, 11.962], [0.709, 1.144, 8.149], [4.436, 4.488, 12.371], [4.889, 4.062, 7.281], [8.972, 6.701, 10.751], [2.571, 5.163, 7.982], [4.986, 8.916, 5.753], [0.615, 8.403, 12.331], [1.643, 0.186, 9.122], [9.696, 0.171, 11.532], [0.806, 8.001, 5.261], [0.138, 6.085, 6.926], [6.625, 2.439, 6.13], [7.721, 10.028, 13.058], [7.239, 1.001, 10.826], [7.177, 5.076, 14.236], [8.765, 3.826, 10.215], [7.947, 6.241, 9.599], [4.634, 8.518, 10.983], [2.778, 10.134, 8.146], [10.389, 9.24, 11.142], [1.266, 2.675, 8.036], [3.678, 4.028, 8.348], [6.469, 0.862, 6.651], [5.723, 8.362, 12.361], [6.559, 9.028, 13.54], [8.48, 1.998, 13.0], [7.447, 4.266, 7.911], [7.717, 10.283, 6.594], [4.834, 8.659, 7.36], [3.55, 8.438, 5.067], [6.683, 0.09, 9.563], [1.484, 5.181, 6.756], [7.299, 7.582, 7.344], [5.005, 3.087, 14.347], [7.889, 9.646, 9.037], [1.541, 0.383, 12.692], [5.354, 0.035, 5.726], [7.457, 7.767, 14.303], [2.321, 7.546, 5.689], [7.945, 9.138, 17.013], [2.612, 7.604, 19.156], [3.8, 4.156, 22.882], [6.245, 7.65, 22.93], [5.098, 9.034, 17.094], [6.565, 5.899, 21.118], [7.682, 0.651, 21.398], [10.345, 4.596, 18.06], [3.844, 5.895, 20.922], [0.189, 9.117, 15.458], [2.59, 0.564, 19.369], [9.099, 9.398, 20.921], [7.683, 4.15, 21.404], [9.053, 7.651, 22.879], [3.799, 0.651, 22.873], [2.434, 7.648, 21.4], [6.24, 0.646, 22.923], [1.371, 0.755, 16.891], [5.128, 7.654, 19.236], [8.075, 4.171, 19.303], [9.008, 9.49, 18.785], [7.875, 7.672, 19.284], [9.047, 0.653, 22.874], [5.603, 9.674, 14.618], [1.604, 9.231, 14.0], [10.347, 5.898, 22.507], [4.957, 0.662, 18.563], [2.434, 4.15, 21.404], [5.098, 9.396, 22.501], [6.564, 2.401, 21.116], [1.319, 9.399, 21.12], [3.454, 2.327, 18.748], [10.314, 0.288, 18.171], [6.244, 4.146, 22.933], [8.439, 2.408, 17.387], [9.092, 2.404, 20.922], [5.096, 5.897, 22.509], [2.43, 0.65, 21.402], [3.843, 2.406, 20.923], [9.006, 5.869, 18.715], [7.685, 7.648, 21.403], [6.582, 1.825, 18.146], [1.315, 5.898, 21.113], [7.775, 0.522, 19.288], [1.214, 2.428, 18.103], [2.853, 4.191, 19.324], [9.77, 2.756, 18.729], [9.051, 4.156, 22.879], [3.847, 9.396, 20.917], [1.314, 2.399, 21.112], [2.917, 10.425, 14.878], [10.102, 7.694, 17.821], [3.226, 1.821, 16.758], [5.306, 6.045, 17.208], [4.537, 0.193, 16.043], [7.999, 6.361, 16.994], [10.346, 9.398, 22.509], [3.798, 5.929, 18.687], [0.995, 7.646, 22.929], [0.99, 0.65, 22.931], [5.096, 2.399, 22.508], [5.26, 3.315, 18.239], [0.994, 4.146, 22.93], [0.433, 1.749, 15.492], [3.803, 7.649, 22.872], [3.866, 9.36, 18.841], [10.345, 2.399, 22.506], [9.16, 7.877, 16.034], [2.673, 5.694, 17.081], [6.375, 7.631, 17.727], [6.57, 9.397, 21.11], [9.093, 5.901, 20.921], [2.657, 9.635, 17.234], [2.245, 7.415, 14.36], [6.188, 1.429, 16.274], [5.953, 4.173, 16.097], [3.658, 1.91, 12.403], [4.445, 7.188, 14.298], [0.456, 2.227, 13.321], [9.585, 6.406, 14.554], [1.624, 3.884, 16.345], [8.406, 6.227, 12.212], [0.994, 6.034, 12.989], [1.737, 7.633, 16.911], [6.744, 3.435, 12.76], [2.35, 3.784, 13.979], [8.478, 1.193, 15.446]]}, "structure_after_r2SCAN": {"cell_angstrom": [10.5, 10.5, 28.0], "elements": "Si Si O O Si O O Si O Si Si Si O O O O Si Si O O O O Si O O O O O Si O Si O O O O O Si O Si O Si O O O O O O O O O Si O Si Si Si Si O Si O O O O O Si Si O O O O O O Si O O O O O O Hf O O O O O Hf O O Hf O Hf O O Hf O O O Hf Hf O Hf Hf O O Hf O O O O Hf Hf O Hf Hf Hf O O O O Hf O O O O O O O Hf O Hf Hf O O Hf O O O O Hf Hf Hf O Hf O O O O O Ca O Na Ca O Ca O Ca Ca Ca O Na", "tags": "100111101110010111010010101001011010100111000111111010001110000100111010112212212112222221111121121222211212222121211112221111112122212121211122111111111111111", "positions_angstrom": [[8.282, 6.083, 13.654], [10.06, 7.42, 6.165], [2.42, 7.739, 7.304], [3.676, 8.091, 9.634], [4.007, 3.018, 13.304], [0.636, 3.49, 9.286], [6.354, 4.598, 10.502], [6.4, 3.985, 6.712], [5.371, 9.776, 10.052], [3.004, 0.465, 11.782], [8.399, 0.57, 12.073], [7.18, 6.887, 5.859], [9.618, 8.591, 7.217], [3.641, 9.414, 11.898], [2.889, 2.609, 8.228], [0.811, 9.437, 9.738], [10.352, 4.158, 10.501], [7.616, 4.682, 9.458], [6.654, 5.325, 5.769], [10.462, 5.828, 10.458], [2.307, 5.9, 5.508], [6.117, 7.909, 5.128], [4.841, 5.119, 10.975], [0.992, 3.598, 6.702], [3.967, 4.366, 9.872], [8.722, 7.001, 5.299], [9.233, 8.204, 10.716], [6.251, 1.048, 8.275], [8.091, 9.01, 7.582], [4.579, 6.658, 11.291], [3.432, 8.661, 8.154], [2.421, 0.906, 10.328], [0.4, 3.85, 11.951], [0.709, 1.144, 8.149], [4.586, 4.325, 12.368], [4.889, 4.062, 7.281], [9.055, 6.642, 10.674], [2.571, 5.163, 7.982], [4.986, 8.916, 5.753], [0.778, 8.291, 12.225], [1.636, 0.171, 9.111], [9.825, 0.082, 11.488], [0.806, 8.001, 5.261], [0.138, 6.085, 6.926], [6.625, 2.439, 6.13], [7.915, 9.878, 13.073], [7.309, 0.903, 10.863], [7.414, 4.834, 14.116], [8.75, 3.798, 10.234], [8.076, 6.226, 9.471], [4.696, 8.474, 10.924], [2.778, 10.134, 8.146], [10.492, 9.145, 11.098], [1.266, 2.675, 8.036], [3.678, 4.028, 8.348], [6.469, 0.862, 6.651], [6.088, 8.338, 11.918], [6.743, 8.78, 13.313], [8.646, 1.862, 12.98], [7.447, 4.266, 7.911], [7.717, 10.283, 6.594], [4.834, 8.659, 7.36], [3.55, 8.438, 5.067], [6.65, 0.087, 9.57], [1.484, 5.181, 6.756], [7.299, 7.582, 7.344], [5.308, 2.833, 14.217], [7.814, 9.577, 9.054], [1.711, 0.286, 12.714], [5.354, 0.035, 5.726], [7.533, 7.503, 14.074], [2.321, 7.546, 5.689], [8.47, 8.694, 16.888], [3.16, 7.118, 19.006], [4.392, 3.652, 22.738], [6.837, 7.146, 22.786], [5.619, 8.493, 16.889], [7.157, 5.394, 20.974], [8.274, 0.146, 21.254], [10.852, 4.092, 17.805], [4.436, 5.391, 20.778], [0.657, 8.813, 15.355], [3.149, 0.047, 19.242], [9.691, 8.894, 20.777], [8.274, 3.646, 21.26], [9.645, 7.147, 22.735], [4.391, 0.147, 22.729], [3.025, 7.144, 21.256], [6.832, 0.142, 22.779], [1.838, 0.326, 16.657], [5.692, 7.191, 19.109], [8.669, 3.683, 19.151], [9.568, 9.02, 18.667], [8.451, 7.176, 19.132], [9.638, 0.148, 22.73], [5.629, 9.3, 14.3], [1.988, 8.976, 13.821], [10.939, 5.394, 22.363], [5.458, 0.117, 18.347], [3.026, 3.646, 21.26], [5.69, 8.892, 22.357], [7.156, 1.896, 20.972], [1.911, 8.895, 20.976], [3.963, 1.822, 18.613], [10.804, -0.157, 17.994], [6.836, 3.641, 22.789], [8.882, 1.921, 17.197], [9.684, 1.9, 20.778], [5.688, 5.393, 22.365], [3.022, 0.146, 21.258], [4.435, 1.902, 20.779], [9.557, 5.368, 18.545], [8.277, 7.144, 21.259], [7.074, 1.263, 17.944], [1.906, 5.394, 20.968], [8.319, 0.033, 19.137], [1.734, 1.928, 18.007], [3.403, 3.709, 19.154], [10.257, 2.235, 18.519], [9.643, 3.652, 22.735], [4.438, 8.892, 20.773], [1.905, 1.895, 20.968], [3.145, 10.18, 14.854], [10.689, 7.246, 17.653], [3.713, 1.404, 16.625], [5.926, 5.476, 17.193], [4.911, -0.288, 15.942], [8.575, 5.92, 16.823], [10.938, 8.894, 22.365], [4.352, 5.444, 18.547], [1.587, 7.142, 22.785], [1.581, 0.146, 22.787], [5.687, 1.895, 22.364], [5.802, 2.762, 18.103], [1.586, 3.642, 22.786], [0.799, 1.441, 15.445], [4.394, 7.145, 22.728], [4.405, 8.848, 18.7], [10.936, 1.895, 22.362], [9.696, 7.486, 15.938], [3.274, 5.286, 16.898], [6.907, 7.142, 17.586], [7.161, 8.893, 20.966], [9.684, 5.396, 20.777], [3.217, 9.198, 17.082], [2.58, 7.121, 14.123], [6.615, 0.894, 16.07], [6.454, 3.672, 15.971], [3.934, 1.711, 12.276], [4.707, 6.421, 13.887], [0.611, 2.115, 13.338], [9.8, 6.236, 14.259], [2.136, 3.46, 16.308], [8.411, 6.05, 12.04], [1.193, 5.907, 12.776], [2.321, 7.215, 16.706], [6.959, 3.288, 12.557], [2.591, 3.444, 13.926], [8.87, 0.665, 15.298]]}, "run_times": ["melt and quench of 2 cells with the learned potential PET-MAD, 64 runs (159 atoms): 2,047 to 5,089 s each on 4 vCPUs (AMD EPYC, Intel Xeon).", "r²SCAN relaxation, 128 runs (159 atoms): 94 to 1,174 s each on 16 vCPUs (AMD EPYC, Intel Xeon).", "HSE06 single point, 4 runs (159 atoms): 416 to 817 s each on 16 vCPUs (AMD EPYC, Intel Xeon)."]}